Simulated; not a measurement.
{"material": "amorphous SiO₂/largely crystalline HfO₂ with an oxide layer of 50% Dy and 50% Nb", "family": "dipole layers between amorphous silica and largely crystalline hafnia", "design": {"dopant": "Dy", "codopant": "Nb", "share": 50}, "added_cations_1e14_per_cm2": {"Dy": 3.63, "Nb": 3.63}, "method": "Learned potentials made this structure. NEP89 quenched the two films, and PET-MAD relaxed them, and then, with every mass set to 25 u, melted the middle of the stack at 5000 K, held it at 3200 K for 4.5 ps, cooled it to 1400 K in 9 ps and then to 100 K, and relaxed it. r²SCAN in our DFT code at 500 eV (PAW, Γ point, dipole correction) then relaxed it for up to 12 steps, towards 0.12 eV/Å. Atoms tagged 0 stayed where the potentials put them, and those tagged 2 moved as one body. The undoped stacks' and crystalline oxides' values were calculated beforehand in our DFT code, with the same PAW files. A threshold shift is the vacuum step of a blank, which is the same stack with a layer of HfO₂, less this stack's. The learned potential is poor for open 4f shells, so it melted Y in place of Dy, and only the DFT relaxation tells the two apart. There Dy is trivalent, with its 4f electrons held in the core, so their levels are left out of the gap.", "check_against_measurements": "This method missed its check: for six elements, differences between mean shifts were 0.32 V off, where 0.25 was allowed and predicting no change gives 0.44. That supports a large change's direction, and not its size. The other quantities are unchecked. Measured with Dy alone, in other stacks: about −0.25 V from a 1 nm cap, of which an unknown share reached the interface (Van Elshocht et al., Journal of Vacuum Science and Technology B 27, 209, 2009). No measured shift was compared for Nb.", "limits": "There is no silicon channel, gate metal or fixed charge, and the layer was put at the interface by hand. The potentials have no explicit long-range electrostatics. PET-MAD's energies favour large dipoles more than r²SCAN's do, so it probably exaggerates differences between layers. The slab's free faces can set its gap. The melt's height is fixed by an assumed volume for each oxide, which the added thickness mostly repeats.", "note": "This is one small glass. Its step scatters from glass to glass by 0.6 to 1.2 V, depending on the layer, so only the mean of many is a prediction. A state's shares are as our DFT code divides it among the atoms, and another division would give other shares.", "caution": "Some of these results are doubtful; see the notes after them.", "zero_of_the_shifts": "The blank only adds HfO₂ to HfO₂, which should shift nothing, yet its vacuum step lies 0.26 ± 0.05 V from that of the stack with no layer, for an unknown cause. So the zero of these shifts is unsure by about that much, and those from the blank were mostly more negative than the measured ones.", "threshold_shift_of_all_cells_V": {"mean": -0.308, "standard_error": 0.074, "cells": 126, "mean_from_the_stack_with_no_layer": -0.041}, "r2SCAN": {"vacuum_step_hafnia_less_silica_eV": -0.357, "slab_gap_eV": 3.196, "highest_filled_state_shares": {"Si": 0.0, "O": 0.95, "Hf": 0.05, "Nb": 0.0, "Dy": 0.0}, "lowest_empty_state_shares": {"Si": 0.01, "O": 0.36, "Hf": 0.02, "Nb": 0.57, "Dy": 0.03}, "threshold_shift_V": -1.664, "largest_force_left_eV_per_angstrom": 0.059, "dopants": {"Dy": {"effective_coordination_number": 5.47, "oxygen_bond_angstrom": 2.276, "share_of_its_oxygens_on_Si": 0.47, "share_of_its_oxygens_on_Hf": 0.53}, "Nb": {"effective_coordination_number": 4.19, "oxygen_bond_angstrom": 1.884, "share_of_its_oxygens_on_Si": 0.35, "share_of_its_oxygens_on_Hf": 0.47}}, "Si_O_Si_bridges": 41, "oxygens_on_one_Si": 14, "O_O_bonds": 0}, "structure_from_the_learned_potentials": {"cell_angstrom": [10.5, 10.5, 30.0], "elements": "Si O O Si O O Si O O O O O O O O O O O Si Si O Si O O O O Si Si O O Si O O Si Si O Si O Si Si O O O O Si Si O O O O O O O Si Si O O O Si Si Si O O Si O O O Si O O O Si O Hf Hf O Hf O O O Hf O O Hf O O O O O O Hf Hf Hf O O O O Hf O Hf Hf O O Hf Hf O O Hf O Hf Hf O Hf O Hf O Hf O O O O O Hf O O Hf O O O Hf O O O O O O O O O O O Hf O Hf Nb O Dy O Dy O O O O O Dy Nb O O O Dy O O O O Nb O O Nb", "tags": "110110010111001001101111011001000100010100000111100100100011011010001010111222122112212221121211222211121221122221121111221122121121211221221112111111111111111111111111", "positions_angstrom": [[5.09, 9.02, 11.202], [3.636, 6.708, 9.948], [6.627, 9.704, 5.635], [9.333, 0.642, 10.826], [4.944, 5.156, 11.754], [6.718, 4.893, 7.829], [4.509, 2.993, 8.542], [5.894, 2.887, 9.378], [7.6, 8.615, 7.927], [2.332, 3.637, 13.298], [4.47, 0.913, 14.961], [8.499, 0.869, 12.182], [5.556, 5.339, 5.492], [1.045, 4.351, 6.153], [4.124, 9.774, 10.122], [8.348, 3.036, 8.492], [1.243, 9.675, 5.766], [6.856, 3.528, 12.819], [0.928, 6.096, 11.263], [0.204, 8.68, 6.542], [2.372, 6.028, 12.024], [8.599, 9.808, 14.938], [5.248, 10.035, 12.482], [0.936, 7.408, 10.294], [4.457, 6.346, 7.611], [0.035, 9.989, 10.637], [3.874, 6.348, 11.501], [7.862, 9.688, 6.712], [9.864, 2.401, 6.455], [0.528, 4.683, 10.564], [4.021, 10.445, 8.652], [7.293, 3.114, 6.044], [2.915, 6.08, 5.519], [0.743, 3.111, 10.106], [3.371, 5.82, 8.674], [4.822, 3.277, 6.963], [7.117, 3.914, 9.073], [6.461, 8.642, 10.445], [1.555, 5.878, 6.408], [6.543, 4.799, 11.908], [3.652, 4.265, 9.092], [3.831, 10.454, 5.531], [1.917, 5.953, 7.989], [3.85, 1.557, 8.741], [6.113, 4.17, 6.49], [2.72, 2.378, 12.359], [7.321, 4.711, 10.456], [0.405, 3.501, 15.179], [8.188, 0.032, 9.774], [1.891, 1.73, 6.384], [5.171, 9.845, 7.67], [2.07, 2.601, 10.897], [8.015, 0.734, 7.2], [0.844, 2.901, 6.889], [1.957, 3.915, 14.855], [9.223, 9.119, 6.034], [2.683, 10.059, 7.816], [0.941, 3.118, 8.502], [10.495, 8.612, 9.738], [7.745, 8.979, 9.513], [2.395, 0.167, 6.329], [10.295, 6.402, 12.396], [7.202, 6.175, 12.54], [8.362, 2.306, 7.021], [7.225, 9.509, 18.781], [4.749, 7.971, 5.612], [0.517, 7.113, 6.151], [4.431, 6.442, 5.997], [8.977, 8.031, 9.994], [0.293, 8.938, 8.15], [10.041, 2.077, 10.461], [5.069, 9.499, 6.071], [2.56, 9.401, 16.886], [3.274, 10.183, 18.588], [3.505, 6.896, 19.367], [3.72, 9.059, 22.689], [4.837, 7.31, 22.978], [6.202, 0.307, 24.45], [2.4, 8.596, 19.828], [3.718, 5.564, 22.689], [4.835, 0.309, 22.975], [5.195, 5.783, 18.754], [2.854, 8.995, 14.172], [7.501, 9.053, 24.078], [3.72, 2.061, 22.687], [10.246, 7.347, 20.889], [8.97, 5.556, 22.689], [6.246, 2.053, 22.491], [8.645, 0.303, 24.5], [7.377, 7.267, 19.975], [8.295, 7.713, 18.234], [2.252, 9.057, 24.082], [0.151, 5.534, 20.156], [3.396, 3.811, 24.502], [7.434, 0.43, 14.782], [9.717, 6.098, 18.409], [8.645, 3.802, 24.499], [4.835, 3.812, 22.975], [8.65, 7.305, 24.506], [7.497, 2.052, 24.076], [2.582, 7.621, 15.713], [3.345, 6.701, 17.374], [9.987, 0.146, 15.027], [2.249, 2.06, 24.077], [6.011, 8.917, 20.288], [0.953, 3.81, 24.451], [8.972, 9.053, 22.689], [0.543, 9.14, 20.282], [4.662, 8.672, 18.814], [10.089, 7.305, 22.981], [10.085, 3.804, 22.976], [1.0, 9.048, 22.498], [7.5, 5.554, 24.078], [10.332, 0.432, 20.879], [7.025, 0.47, 17.352], [3.401, 7.312, 24.508], [1.052, 1.938, 20.195], [7.026, 6.739, 16.987], [8.328, 9.187, 16.449], [5.113, 0.203, 20.705], [6.248, 9.051, 22.494], [6.208, 7.305, 24.452], [5.098, 2.113, 19.841], [0.156, 2.803, 18.663], [6.203, 3.808, 24.45], [2.249, 5.56, 24.081], [1.247, 0.181, 18.828], [0.996, 2.053, 22.494], [8.771, 3.921, 16.809], [8.685, 3.025, 18.52], [6.248, 5.555, 22.493], [8.57, 8.651, 13.784], [0.998, 5.554, 22.496], [10.452, 3.696, 20.916], [7.901, 4.406, 19.77], [3.396, 0.311, 24.5], [8.969, 2.052, 22.686], [9.937, 8.795, 18.661], [0.958, 7.304, 24.457], [0.954, 0.309, 24.451], [6.979, 1.814, 18.96], [6.382, 5.453, 20.367], [4.924, 7.2, 20.897], [10.086, 0.304, 22.976], [8.741, 6.838, 13.331], [4.553, 3.194, 18.186], [10.402, 5.49, 16.366], [4.469, 7.76, 11.998], [6.514, 1.415, 12.908], [3.054, 1.6, 19.787], [4.272, 1.923, 12.375], [8.888, 1.246, 17.276], [4.657, 7.201, 15.336], [2.078, 1.011, 13.076], [0.308, 9.812, 16.947], [4.725, 2.608, 16.481], [2.959, 3.016, 15.774], [6.555, 2.227, 16.189], [1.978, 5.512, 15.252], [9.019, 2.317, 15.361], [5.234, 4.468, 15.943], [0.604, 7.686, 16.106], [5.115, 3.845, 20.83], [1.99, 5.652, 19.65], [5.268, 6.145, 16.707], [8.91, 5.924, 14.822], [4.867, 0.74, 17.69], [3.629, 0.062, 13.62]]}, "structure_after_r2SCAN": {"cell_angstrom": [10.5, 10.5, 30.0], "elements": "Si O O Si O O Si O O O O O O O O O O O Si Si O Si O O O O Si Si O O Si O O Si Si O Si O Si Si O O O O Si Si O O O O O O O Si Si O O O Si Si Si O O Si O O O Si O O O Si O Hf Hf O Hf O O O Hf O O Hf O O O O O O Hf Hf Hf O O O O Hf O Hf Hf O O Hf Hf O O Hf O Hf Hf O Hf O Hf O Hf O O O O O Hf O O Hf O O O Hf O O O O O O O O O O O Hf O Hf Nb O Dy O Dy O O O O O Dy Nb O O O Dy O O O O Nb O O Nb", "tags": "110110010111001001101111011001000100010100000111100100100011011010001010111222122112212221121211222211121221122221121111221122121121211221221112111111111111111111111111", "positions_angstrom": [[5.151, 9.071, 11.188], [3.659, 6.713, 9.939], [6.627, 9.704, 5.635], [9.392, 0.663, 10.809], [5.008, 5.216, 11.749], [6.718, 4.893, 7.829], [4.509, 2.993, 8.542], [5.896, 2.89, 9.37], [7.6, 8.615, 7.927], [2.544, 3.756, 13.252], [4.739, 1.022, 14.857], [8.538, 0.89, 12.146], [5.556, 5.339, 5.492], [1.045, 4.351, 6.153], [4.142, 9.784, 10.119], [8.348, 3.036, 8.492], [1.243, 9.675, 5.766], [6.923, 3.59, 12.813], [0.992, 6.133, 11.264], [0.204, 8.68, 6.542], [2.429, 6.106, 12.035], [8.804, 9.906, 14.886], [5.363, 10.106, 12.429], [0.989, 7.431, 10.276], [4.457, 6.346, 7.611], [0.096, 10.009, 10.631], [3.93, 6.395, 11.497], [7.862, 9.688, 6.712], [9.864, 2.401, 6.455], [0.612, 4.713, 10.563], [4.021, 10.445, 8.652], [7.293, 3.114, 6.044], [2.915, 6.08, 5.519], [0.798, 3.136, 10.114], [3.371, 5.82, 8.674], [4.822, 3.277, 6.963], [7.117, 3.914, 9.073], [6.504, 8.681, 10.414], [1.555, 5.878, 6.408], [6.608, 4.861, 11.909], [3.652, 4.265, 9.092], [3.831, 10.454, 5.531], [1.917, 5.953, 7.989], [3.85, 1.557, 8.741], [6.113, 4.17, 6.49], [2.834, 2.456, 12.339], [7.343, 4.73, 10.437], [0.62, 3.607, 15.12], [8.275, 0.044, 9.732], [1.891, 1.73, 6.384], [5.171, 9.845, 7.67], [2.126, 2.63, 10.894], [8.015, 0.734, 7.2], [0.844, 2.901, 6.889], [2.176, 4.017, 14.819], [9.223, 9.119, 6.034], [2.683, 10.059, 7.816], [0.941, 3.118, 8.502], [10.536, 8.626, 9.744], [7.796, 9.0, 9.504], [2.395, 0.167, 6.329], [10.351, 6.434, 12.378], [7.289, 6.231, 12.524], [8.362, 2.306, 7.021], [7.464, 9.599, 18.717], [4.749, 7.971, 5.612], [0.517, 7.113, 6.151], [4.431, 6.442, 5.997], [9.019, 8.049, 9.999], [0.293, 8.938, 8.15], [10.095, 2.106, 10.469], [5.069, 9.499, 6.071], [2.782, 9.502, 16.808], [3.526, 10.265, 18.518], [3.726, 6.967, 19.277], [3.939, 9.12, 22.581], [5.057, 7.371, 22.87], [6.422, 0.368, 24.342], [2.64, 8.673, 19.731], [3.938, 5.625, 22.581], [5.054, 0.37, 22.867], [5.416, 5.87, 18.649], [3.01, 9.097, 14.09], [7.72, 9.114, 23.97], [3.939, 2.122, 22.579], [10.477, 7.423, 20.787], [9.19, 5.617, 22.582], [6.466, 2.114, 22.384], [8.864, 0.364, 24.392], [7.6, 7.342, 19.89], [8.533, 7.8, 18.17], [2.472, 9.118, 23.974], [0.39, 5.607, 20.082], [3.615, 3.872, 24.394], [7.63, 0.522, 14.779], [9.966, 6.203, 18.337], [8.864, 3.863, 24.391], [5.054, 3.873, 22.867], [8.869, 7.366, 24.398], [7.717, 2.114, 23.968], [2.781, 7.733, 15.655], [3.556, 6.806, 17.294], [10.185, 0.252, 14.941], [2.469, 2.12, 23.97], [6.237, 8.978, 20.192], [1.173, 3.871, 24.343], [9.191, 9.114, 22.581], [0.783, 9.214, 20.191], [4.904, 8.74, 18.705], [10.308, 7.366, 22.873], [10.304, 3.866, 22.868], [1.22, 9.109, 22.39], [7.72, 5.615, 23.97], [10.554, 0.506, 20.768], [7.257, 0.561, 17.304], [3.621, 7.373, 24.4], [1.312, 1.996, 20.094], [7.234, 6.898, 16.902], [8.575, 9.29, 16.396], [5.326, 0.257, 20.607], [6.468, 9.112, 22.386], [6.427, 7.366, 24.344], [5.358, 2.181, 19.792], [0.472, 2.865, 18.542], [6.423, 3.869, 24.342], [2.469, 5.621, 23.973], [1.499, 0.262, 18.761], [1.216, 2.114, 22.386], [9.036, 3.994, 16.817], [8.98, 3.086, 18.518], [6.467, 5.616, 22.385], [8.713, 8.739, 13.74], [1.217, 5.614, 22.388], [10.607, 3.743, 20.777], [8.121, 4.506, 19.674], [3.615, 0.372, 24.392], [9.189, 2.113, 22.578], [10.168, 8.904, 18.576], [1.178, 7.365, 24.349], [1.174, 0.37, 24.343], [7.234, 1.896, 18.91], [6.596, 5.527, 20.267], [5.141, 7.266, 20.794], [10.305, 0.365, 22.868], [8.823, 6.91, 13.329], [4.835, 3.285, 18.136], [10.616, 5.588, 16.303], [4.531, 7.809, 11.971], [6.61, 1.474, 12.979], [3.315, 1.673, 19.697], [4.367, 1.951, 12.283], [9.133, 1.332, 17.232], [4.847, 7.322, 15.248], [2.194, 1.147, 13.141], [0.526, 9.928, 16.876], [4.975, 2.73, 16.43], [3.188, 3.118, 15.727], [6.805, 2.363, 16.138], [2.19, 5.611, 15.208], [9.232, 2.413, 15.34], [5.458, 4.592, 15.876], [0.8, 7.796, 16.038], [5.337, 3.927, 20.734], [2.223, 5.71, 19.561], [5.484, 6.277, 16.628], [9.046, 6.003, 14.815], [5.124, 0.824, 17.616], [3.767, 0.177, 13.584]]}, "notes_on_the_results": {"known_limit": "Where our DFT code holds a lanthanide's 4f shell in the core, it uses pslibrary's PAW files with an added f projector. That projector was set by agreement with VASP, so a repeat in VASP isn't wholly independent. "}, "run_times": ["melt and quench of 2 cells with the learned potential PET-MAD, 64 runs (168 atoms): 1,987 to 5,715 s each on 4 vCPUs (AMD EPYC, Intel Xeon).", "r²SCAN relaxation in our DFT code, 127 runs (168 atoms): 121 to 622 s each on 16 vCPUs (AMD EPYC, Intel Xeon).", "HSE06 single point in our DFT code, 4 runs (168 atoms): 424 to 1,151 s each on 16 vCPUs (AMD EPYC, Intel Xeon)."]}